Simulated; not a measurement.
{"formula": "LaFe12B6", "space_group": "R-3m", "property": "Bader charges", "method": {"name": "r²SCAN, with Bader's analysis of the density", "program": "our DFT code", "known_error": "In our tests on over 100 crystals, our DFT code's and VASP's mean charges of an element differed by 0.01 e in the median, and by about 0.3 e at most, in perchlorates, where our DFT code's match a calculation with all the electrons."}, "notes": ["Sites are numbered by element in the order of the structure's list, and are given only where an element's atoms differ by 0.05 e or more.", "A Bader charge is not an oxidation state: in a salt it's usually smaller, and in an alloy it also counts how the atoms share the space.", "Our own script averages the atoms' charges, and gives any maximum of the density on a bond between two like atoms of a non-metal or metalloid to those atoms.", "Electrons between the atoms, as in an electride, count as an atom's unless the density has a maximum there.", "The remaining notes are on the crystal's structure and ground state.", "r²SCAN puts the magnetic metals Cr, Fe and Co too low in energy beside many of their compounds, so one that has been made can seem unstable, most of all where that element is among its competing phases.", "r²SCAN can give a metal moments that are too large, or that the real one lacks, and can choose the wrong order."], "values": {"mean_charges_e": {"La": 1.54, "Fe": 0.27, "B": -0.8}, "charges_of_unlike_sites_e": {"Fe1": 0.23, "Fe2": 0.31}, "mean_basin_volumes_Å3": {"La": 19.5, "Fe": 10.7, "B": 9.3}}, "structure": {"cell": {"a": 9.696, "c": 7.5}, "sites": [["La", "3a", 0, 0, 0], ["Fe", "18g", 0.3719, 0, 0.5], ["Fe", "18h", 0.0898, 0.9102, 0.3658], ["B", "18h", 0.1517, 0.8483, 0.6163]], "relaxed_in": "r²SCAN", "starting_structure": "a calculated one from the Materials Project"}, "ground_state": {"method": "r²SCAN", "program": "our DFT code", "energy_above_hull_meV_per_atom": 78, "magnetic_order": "ferromagnetic"}, "run_times": {"this_property": ["Our DFT code, r²SCAN single point with Bader charges (19 atoms, 448 k-points, spin-polarised): 56 s on 16 vCPUs (AMD EPYC)."]}}